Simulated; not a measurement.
{"formula": "Ni7Ir3", "space_group": "C2/m", "property": "Mössbauer parameters", "of": {"nucleus": "193Ir"}, "method": {"name": "r²SCAN", "program": "dft", "known_error": "These runs use the DFT code's usual PAW data, as the ground state did."}, "notes": ["The hyperfine field rests on the calculated magnetic order, leaves out its orbital and dipolar parts, which can be as large, and isn't given as a value. It has hardly been tested at this nucleus, and may be several times off.", "Spin–orbit coupling is left out, which can move the gradients at and beside Ir. In our tests it moved some heavy elements' by next to nothing, and Bi's in Bi₂Se₃ by over half.", "The gradients are those of the magnetic state, whose order, uneven filling of the orbitals or slight distortion can give a site a gradient or an asymmetry that the structure's symmetry forbids.", "Where the asymmetry is near 1, the signs and Vzz's axis say little.", "The remaining notes are on the crystal's structure and ground state.", "The magnetic orders were compared without spin–orbit coupling, which is strong on Ir, and can change which is lowest.", "r²SCAN can give a metal moments that are too large, or that the real one lacks, and can choose the wrong order."], "structure": {"cell": {"a": 13.015, "b": 3.624, "c": 5.121, "beta": 101}, "sites": [["Ni", "2a", 0, 0, 0], ["Ni", "4i", 0.1992, 0, 0.5971], ["Ni", "4i", 0.4015, 0, 0.1999], ["Ni", "4i", 0.4028, 0, 0.7014], ["Ir", "2c", 0, 0, 0.5], ["Ir", "4i", 0.1994, 0, 0.1064]], "relaxed_in": "r²SCAN", "starting_structure": "a calculated one from the Alexandria database"}, "values": {"sites": {"Ir1": {"isomer_shift_mm_per_s": 0.61, "quadrupole_splitting_mm_per_s": -0.44, "Vzz_1e21_V_per_m2": -2.52, "asymmetry": 0.87, "Vzz_axis": "towards a neighbouring Ni", "contact_hyperfine_field_T": null}, "Ir2": {"isomer_shift_mm_per_s": 0.69, "quadrupole_splitting_mm_per_s": -0.19, "Vzz_1e21_V_per_m2": -1.22, "asymmetry": 0.01, "Vzz_axis": "towards a neighbouring Ni", "contact_hyperfine_field_T": null}}, "mean_isomer_shift_mm_per_s": 0.66}, "ground_state": {"method": "r²SCAN", "program": "dft", "energy_above_hull_meV_per_atom": 50, "magnetic_order": "ferromagnetic"}, "notes_on_the_results": {"notes": ["The parameters are for atoms at rest. Velocities are for the γ ray of 73 keV. The splitting has the sign of eQVzz, for the ground level's tabulated quadrupole moment Q of +751 mb (Stone, IAEA, INDC(NDS)-0833, 2021). A site's number counts its element's sites in the structure's order.", "At Ir1 the calculation gives a contact hyperfine field of −61.4 T, counted as positive along the crystal's net spin moment.", "At Ir2 the calculation gives a contact hyperfine field of −52.8 T, counted as positive along the crystal's net spin moment.", "By Löwdin's projections in the DFT code, Ir1's d orbitals hold 8.13 electrons, and dxy + dx²−y² − (dxz + dyz)/2 − dz² is −0.05, with z along the axis of Vzz; Ir2's d orbitals hold 8.06 electrons, and dxy + dx²−y² − (dxz + dyz)/2 − dz² is 0.00, with z along the axis of Vzz. These counts move charge from anions to cations, so they compare only between sites with like neighbours, and to about 0.03 electron. A positive imbalance makes Vzz more positive, but uneven p orbitals, which aren't counted, often outweigh it.", "The isomer shift is against Ir metal, from the density at the nucleus by a straight line that is fitted to the measured shifts of 7 sites. So few sites make the known error itself unsure, and five of them are complex ions, which we calculated in salts of our own choice."]}, "run_times": {"this_property": ["r²SCAN single point with electric field gradients (10 atoms, 3,600 k-points, spin-polarised): 2.7 min on 16 vCPUs (Intel Xeon).", "r²SCAN single point with electric field gradients on a coarser k-mesh as a check (10 atoms, 1,600 k-points, spin-polarised): 2.9 min on 16 vCPUs (Intel Xeon).", "r²SCAN single point (10 atoms, 768 k-points, spin-polarised): 91 s on 16 vCPUs (AMD EPYC).", "Together these used 1.9 vCPU-hours."]}}